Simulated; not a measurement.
{"formula": "Zn2(TeO3)Br2", "space_group": "Pccn", "property": "spin–orbit splittings at the band edges", "method": {"name": "r²SCAN with spin–orbit coupling", "program": "dft", "known_error": "In our tests on 11 semiconductors with no atom heavier than tellurium, r²SCAN's split-off energies were typically 5% under the measured ones (in Carrier and Wei, arXiv:cond-mat/0403409), while its gaps are usually too narrow, and its spin splittings have had only one test against measurement (Sakano et al., arXiv:1205.3005)."}, "notes": ["The bands, and so the gap, were made self-consistent with spin–orbit coupling, with no atom moved.", "The crystal has an inversion, which with time reversal keeps every level twofold, so no band's spins are split.", "Coordinates of k are in the reciprocal axes of the conventional cell.", "The remaining notes are on the crystal's structure and ground state.", "The gap in r²SCAN+rVV10 is typically 20 to 30% too narrow, by our tests.", "With spin–orbit coupling a gap in r²SCAN+rVV10 is usually too narrow, so it needn't be nearer the real one than the gap without."], "caution": "The crystal's structure or ground state is in some doubt; see the notes after the results.", "values": {"r²SCAN_gap_without_the_coupling_eV": 3.8, "r²SCAN_gap_with_the_coupling_eV": 3.68, "valence_top_at": "Γ", "conduction_bottom_at": "near k = (0.42, 0.42, 0)", "valence_spin_splitting_meV": 0, "valence_spin_splitting_coefficient_α_eV_Å": 0, "conduction_spin_splitting_meV": 0, "conduction_spin_splitting_coefficient_α_eV_Å": 0}, "structure": {"cell": {"a": 10.487, "b": 15.97, "c": 7.647}, "sites": [["Zn", "8e", 0.0089, 0.1078, 0.1591], ["Zn", "8e", 0.2361, 0.0237, 0.3998], ["Te", "8e", 0.0286, 0.0945, 0.7104], ["Br", "8e", 0.0877, 0.2122, 0.3471], ["Br", "8e", 0.2078, 0.6287, 0.4423], ["O", "8e", 0.0575, 0.0108, 0.3065], ["O", "8e", 0.0893, 0.0778, 0.94], ["O", "8e", 0.1895, 0.0535, 0.6447]], "relaxed_in": "r²SCAN+rVV10", "starting_structure": "a measured one from the Crystallography Open Database"}, "ground_state": {"method": "r²SCAN+rVV10", "program": "dft", "energy_above_hull_meV_per_atom": 0, "magnetic_order": "none"}, "notes_on_the_results": {"notes": ["Without the coupling, neither edge is a threefold level that lies clear of the other bands, so no split-off energy is given.", "The remaining notes are on the crystal's structure and ground state.", "The ground state's band edges weren't searched for again with spin–orbit coupling, so its gap with that may be too wide."]}, "run_times": {"this_property": ["r²SCAN single point, 2 runs (64 atoms): 15 s (8 k-points) and 18 s (36 k-points) on 16 vCPUs.", "r²SCAN single point with band energies, 2 runs (64 atoms, 8 k-points): 20 s (bands at 19 k-points) and 46 s (bands at 28 k-points) on 16 vCPUs.", "r²SCAN+SOC single point with band energies (64 atoms, 8 k-points, with a search for the band edges over many further k-points): 56 s on 16 vCPUs (AMD EPYC).", "Together these used 41 vCPU-minutes."]}}